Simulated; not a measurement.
{"material": "monolayer WS₂ on Bi(01-12)", "family": "contacts to monolayer semiconductors", "design": {"channel": "WS2", "contact": "Bi", "face": "(01-12)"}, "system": "monolayer WS₂ on Bi(01-12)", "channel": "WS₂", "contact": "Bi", "contact_structure": "arsenic type", "contact_face": "(01-12)", "method": "One unstrained sheet on a slab of the contact, relaxed in r²SCAN+rVV10 by our DFT code, with 0.1 eV of Gaussian smearing, from a structure that the learned potential PET-MAD had chosen and relaxed. The Fermi level and the electrostatic potential are from r²SCAN+rVV10 single points in our DFT code. The work of separation is from r²SCAN+rVV10 single points on the whole and its two parts, in our DFT code. The free sheet's HSE06 band edges, from our DFT code, with corrections for spin–orbit coupling and the k-mesh from r²SCAN+rVV10 in VASP 6.6.1 (our patched build), are placed by the electrostatic potential at the sheet's innermost atoms. The values are the cells' weighted mean.", "check_against_measurements": {"summary": "Against published spectra of 18 monolayers on clean conductors (such as those of Bruix et al.), hole barriers were 0.20 eV off (root mean square, and 0.64 at worst), and the change from one channel to another 0.13 eV off, while three monolayer transistors' electron barriers (Xing et al. and Liu et al.) were 0.16 to 0.63 eV under the calculated ones. The change from one contact to another is much less sure: in those spectra it was 0.23 eV off, no better than predicting no change (0.20), and in devices, mostly of thicker flakes that were calculated as one sheet, it was 0.34 eV off against 0.42, a gain that rests on one laboratory's series, with only 5 of 14 large calculated changes measured at half their size or more. One more measured contact gave no result, as its relaxation didn't settle. A later comparison, with one spectrum each of MoSSe, WSSe, PtTe₂, phosphorene, arsenene and PbI₂ (such as that of Sakano et al.), was worse: their hole barriers were 0.38 eV off (0.73 for phosphorene), and a change of channel 0.41 eV, against 0.73 for predicting none. Beyond those, only the dichalcogenides of Mo and W, PtSe₂, InSe and GaSe were compared. The other properties, the metallic compounds and most of the other contacts weren't.", "properties": {"electron barrier": {"bar": "missed, with an error of 0.23 eV in a change of contact in spectra, against 0.20 for predicting no change, though it met the bar in devices and, over all the spectra, for a change of channel", "least_change_taken_as_resolved": "0.45 eV"}, "hole barrier": {"bar": "missed, with an error of 0.23 eV in a change of contact in spectra, against 0.20 for predicting no change, though it met the bar in devices and, over all the spectra, for a change of channel", "least_change_taken_as_resolved": "0.45 eV"}}, "failed": {"a barrier's change between two contacts, against spectra": "an error in a change of 0.23 eV, against a bar of 0.40 and 0.20 for predicting no change, though it beat that against devices"}}, "limits": "This is an ideal, clean and static contact to an undoped sheet, unlike a metal that is evaporated straight onto one. The free sheet's edges are moved rigidly, which leaves out the contact's screening of the gap and the mixing of their states. Barriers read from transistors can be far lower. Only pure Fe, Co and Ni have spin, and no charge density wave is looked for, though a contact's free top layer can relax into one. The sheet can shift one thin slab's work function by up to about 0.3 eV.", "definitions": "The electron barrier is the sheet's conduction edge less the Fermi level, and the hole barrier the Fermi level less its valence edge. The spacing is between the two facing planes of atoms. The work of separation parts the two without letting either relax.", "free_sheet": {"structure": "2H", "lattice_A": [3.17, 3.17], "ionisation_energy_eV": 5.89, "electron_affinity_eV": 3.823}, "values": {"electron_barrier_eV": 0.533, "hole_barrier_eV": 1.533, "work_function_of_slab_underside_eV": 4.201, "vacuum_level_change_on_adding_sheet_eV": 0.173, "rigid_work_of_separation_J_per_m2": 0.339, "spacing_between_outer_planes_A": 3.372}, "cells": [{"contact_thickness": "6 planes", "contact_strains": [0.0122, -0.007], "area_A2": 130.5, "weight": 0.5, "values": {"electron_barrier_eV": 0.72, "hole_barrier_eV": 1.346, "work_function_of_slab_underside_eV": 4.311, "vacuum_level_change_on_adding_sheet_eV": 0.255, "rigid_work_of_separation_J_per_m2": 0.342, "spacing_between_outer_planes_A": 3.436}, "largest_force_eV_per_A": 0.009, "structure_from_learned_potential": {"cell_A": [[-9.509, 0.0, 0.0], [4.754, -13.725, 0.0], [0.0, 0.0, 26.913]], "symbols": ["W", "S", "S", "W", "S", "S", "W", "S", "S", "W", "S", "S", "W", "S", "S", "W", "S", "S", "W", "S", "S", "W", "S", "S", "W", "S", "S", "W", "S", "S", "W", "S", "S", "W", "S", "S", "W", "S", "S", "W", "S", "S", "W", "S", "S", "Bi", "Bi", "Bi", "Bi", "Bi", "Bi", "Bi", "Bi", "Bi", "Bi", "Bi", "Bi", "Bi", "Bi", "Bi", "Bi", "Bi", "Bi", "Bi", "Bi", "Bi", "Bi", "Bi", "Bi", "Bi", "Bi", "Bi", "Bi", "Bi", "Bi", "Bi", "Bi", "Bi", "Bi", "Bi", "Bi"], "positions_A": [[-7.323, -19.775, 18.347], [-7.324, -17.946, 19.911], [-7.324, -17.947, 16.781], [-8.909, -17.034, 18.349], [-8.909, -15.2, 19.91], [-8.909, -15.205, 16.792], [-10.495, -14.284, 18.347], [-10.494, -12.455, 19.91], [-10.496, -12.454, 16.784], [-12.077, -11.538, 18.348], [-12.079, -9.709, 19.91], [-12.077, -9.709, 16.78], [-4.156, -19.778, 18.348], [-4.157, -17.946, 19.912], [-4.153, -17.948, 16.794], [-5.742, -17.032, 18.347], [-5.741, -15.201, 19.91], [-5.739, -15.205, 16.781], [-7.323, -14.288, 18.346], [-7.325, -12.457, 19.909], [-7.325, -12.46, 16.782], [-8.909, -11.543, 18.346], [-8.91, -9.711, 19.909], [-8.909, -9.711, 16.792], [-10.496, -8.794, 18.347], [-10.495, -6.966, 19.911], [-10.494, -6.966, 16.782], [-0.986, -19.775, 18.347], [-0.986, -17.946, 19.913], [-0.988, -17.942, 16.791], [-2.571, -17.029, 18.35], [-2.571, -15.198, 19.912], [-2.57, -15.2, 16.786], [-4.157, -14.288, 18.347], [-4.156, -12.455, 19.91], [-4.152, -12.455, 16.793], [-5.742, -11.543, 18.346], [-5.74, -9.712, 19.91], [-5.74, -9.716, 16.788], [-7.324, -8.797, 18.346], [-7.324, -6.966, 19.91], [-7.323, -6.967, 16.787], [-4.155, -8.798, 18.345], [-4.155, -6.966, 19.91], [-4.152, -6.966, 16.79], [-5.115, 0.014, 13.423], [-0.36, 0.001, 13.421], [-5.108, -4.578, 13.415], [-0.378, -4.558, 13.431], [-5.12, -9.132, 13.414], [-0.37, -9.145, 13.427], [-3.128, -2.282, 13.48], [-7.874, -2.28, 13.475], [-3.11, -6.86, 13.499], [1.615, -6.847, 13.474], [-3.133, -11.419, 13.473], [1.633, -11.428, 13.469], [2.118, -11.437, 10.318], [-2.636, -11.437, 10.318], [-2.636, -2.287, 10.318], [-7.39, -2.287, 10.318], [-2.636, -6.862, 10.318], [2.118, -6.862, 10.318], [-0.586, 0.0, 10.242], [-5.341, 0.0, 10.242], [-0.586, -4.575, 10.242], [-5.341, -4.575, 10.242], [-0.586, -9.15, 10.242], [-5.341, -9.15, 10.242], [-5.272, -9.15, 7.0], [-0.517, -9.15, 7.0], [-0.517, 0.0, 7.0], [-5.272, 0.0, 7.0], [-0.517, -4.575, 7.0], [-5.272, -4.575, 7.0], [-3.222, -11.437, 7.16], [1.532, -11.437, 7.16], [-7.977, -2.287, 7.16], [-3.222, -2.287, 7.16], [1.532, -6.862, 7.16], [-3.222, -6.862, 7.16]]}, "structure_after_dft": {"cell_A": [[-9.509, 0.0, 0.0], [4.754, -13.725, 0.0], [0.0, 0.0, 26.913]], "symbols": ["W", "S", "S", "W", "S", "S", "W", "S", "S", "W", "S", "S", "W", "S", "S", "W", "S", "S", "W", "S", "S", "W", "S", "S", "W", "S", "S", "W", "S", "S", "W", "S", "S", "W", "S", "S", "W", "S", "S", "W", "S", "S", "W", "S", "S", "Bi", "Bi", "Bi", "Bi", "Bi", "Bi", "Bi", "Bi", "Bi", "Bi", "Bi", "Bi", "Bi", "Bi", "Bi", "Bi", "Bi", "Bi", "Bi", "Bi", "Bi", "Bi", "Bi", "Bi", "Bi", "Bi", "Bi", "Bi", "Bi", "Bi", "Bi", "Bi", "Bi", "Bi", "Bi", "Bi"], "positions_A": [[-7.324, -19.777, 18.382], [-7.324, -17.948, 19.947], [-7.324, -17.947, 16.813], [-8.908, -17.031, 18.387], [-8.908, -15.201, 19.951], [-8.912, -15.201, 16.825], [-10.493, -14.283, 18.389], [-10.493, -12.453, 19.95], [-10.494, -12.453, 16.818], [-12.079, -11.539, 18.387], [-12.078, -9.709, 19.948], [-12.078, -9.709, 16.814], [-4.155, -19.775, 18.387], [-4.157, -17.946, 19.953], [-4.15, -17.944, 16.829], [-5.739, -17.033, 18.385], [-5.74, -15.202, 19.948], [-5.74, -15.204, 16.816], [-7.324, -14.289, 18.385], [-7.325, -12.459, 19.95], [-7.322, -12.459, 16.82], [-8.908, -11.541, 18.386], [-8.911, -9.712, 19.952], [-8.906, -9.709, 16.828], [-10.493, -8.795, 18.384], [-10.495, -6.966, 19.946], [-10.492, -6.966, 16.812], [-0.985, -19.773, 18.392], [-0.983, -17.943, 19.955], [-0.988, -17.942, 16.828], [-2.57, -17.027, 18.394], [-2.571, -15.196, 19.952], [-2.568, -15.197, 16.823], [-4.156, -14.285, 18.385], [-4.154, -12.456, 19.951], [-4.155, -12.454, 16.826], [-5.739, -11.542, 18.39], [-5.738, -9.711, 19.952], [-5.743, -9.713, 16.826], [-7.324, -8.796, 18.392], [-7.326, -6.964, 19.954], [-7.322, -6.965, 16.828], [-4.155, -8.796, 18.384], [-4.152, -6.966, 19.95], [-4.159, -6.965, 16.824], [-5.057, -0.0, 13.388], [-0.304, 0.001, 13.391], [-5.052, -4.579, 13.382], [-0.316, -4.578, 13.39], [-5.052, -9.145, 13.38], [-0.314, -9.147, 13.385], [-3.075, -2.289, 13.334], [-7.837, -2.29, 13.327], [-3.066, -6.864, 13.33], [1.671, -6.86, 13.323], [-3.076, -11.436, 13.329], [1.671, -11.432, 13.328], [2.118, -11.437, 10.208], [-2.636, -11.437, 10.208], [-2.636, -2.287, 10.208], [-7.39, -2.287, 10.208], [-2.636, -6.862, 10.208], [2.118, -6.862, 10.208], [-0.586, 0.0, 10.235], [-5.341, 0.0, 10.235], [-0.586, -4.575, 10.235], [-5.341, -4.575, 10.235], [-0.586, -9.15, 10.235], [-5.341, -9.15, 10.235], [-5.272, -9.15, 7.092], [-0.517, -9.15, 7.092], [-0.517, 0.0, 7.092], [-5.272, 0.0, 7.092], [-0.517, -4.575, 7.092], [-5.272, -4.575, 7.092], [-3.222, -11.437, 7.068], [1.532, -11.437, 7.068], [-7.977, -2.287, 7.068], [-3.222, -2.287, 7.068], [1.532, -6.862, 7.068], [-3.222, -6.862, 7.068]]}}, {"contact_thickness": "8 planes", "contact_strains": [0.0122, -0.007], "area_A2": 130.5, "weight": 0.5, "values": {"electron_barrier_eV": 0.346, "hole_barrier_eV": 1.72, "work_function_of_slab_underside_eV": 4.091, "vacuum_level_change_on_adding_sheet_eV": 0.091, "rigid_work_of_separation_J_per_m2": 0.336, "spacing_between_outer_planes_A": 3.309}, "largest_force_eV_per_A": 0.016, "structure_from_learned_potential": {"cell_A": [[-9.509, 0.0, 0.0], [4.754, -13.725, 0.0], [0.0, 0.0, 30.131]], "symbols": ["W", "S", "S", "W", "S", "S", "W", "S", "S", "W", "S", "S", "W", "S", "S", "W", "S", "S", "W", "S", "S", "W", "S", "S", "W", "S", "S", "W", "S", "S", "W", "S", "S", "W", "S", "S", "W", "S", "S", "W", "S", "S", "W", "S", "S", "Bi", "Bi", "Bi", "Bi", "Bi", "Bi", "Bi", "Bi", "Bi", "Bi", "Bi", "Bi", "Bi", "Bi", "Bi", "Bi", "Bi", "Bi", "Bi", "Bi", "Bi", "Bi", "Bi", "Bi", "Bi", "Bi", "Bi", "Bi", "Bi", "Bi", "Bi", "Bi", "Bi", "Bi", "Bi", "Bi", "Bi", "Bi", "Bi", "Bi", "Bi", "Bi", "Bi", "Bi", "Bi", "Bi", "Bi", "Bi"], "positions_A": [[-8.796, -24.318, 21.567], [-8.797, -22.486, 23.129], [-8.792, -22.488, 20.008], [-10.381, -21.572, 21.564], [-10.38, -19.742, 23.127], [-10.377, -19.745, 20.0], [-11.963, -18.829, 21.564], [-11.966, -16.996, 23.125], [-11.963, -17.003, 20.003], [-13.549, -16.082, 21.561], [-13.551, -14.251, 23.124], [-13.546, -14.251, 20.003], [-5.625, -24.314, 21.568], [-5.625, -22.484, 23.131], [-5.628, -22.482, 20.01], [-7.211, -21.569, 21.569], [-7.21, -19.737, 23.129], [-7.21, -19.739, 20.007], [-8.797, -18.827, 21.565], [-8.794, -16.994, 23.125], [-8.794, -16.996, 20.007], [-10.382, -16.083, 21.564], [-10.378, -14.252, 23.126], [-10.38, -14.256, 20.005], [-11.963, -13.338, 21.565], [-11.964, -11.507, 23.129], [-11.961, -11.506, 20.012], [-2.454, -24.316, 21.562], [-2.455, -22.488, 23.127], [-2.456, -22.488, 19.999], [-4.04, -21.573, 21.567], [-4.041, -19.74, 23.127], [-4.041, -19.744, 20.008], [-5.626, -18.823, 21.564], [-5.626, -16.993, 23.124], [-5.624, -16.995, 19.998], [-7.209, -16.077, 21.56], [-7.209, -14.25, 23.122], [-7.21, -14.248, 19.994], [-8.795, -13.338, 21.562], [-8.792, -11.507, 23.126], [-8.796, -11.505, 20.005], [-5.626, -13.334, 21.559], [-5.627, -11.508, 23.125], [-5.622, -11.505, 19.998], [-5.014, 0.01, 16.626], [-0.254, -0.004, 16.631], [-4.997, -4.579, 16.628], [-0.253, -4.57, 16.631], [-5.017, -9.141, 16.629], [-0.248, -9.159, 16.628], [-2.972, -2.279, 16.655], [-7.716, -2.284, 16.654], [-2.958, -6.87, 16.658], [1.783, -6.858, 16.655], [-2.974, -11.43, 16.655], [1.8, -11.444, 16.664], [2.118, -11.437, 13.622], [-2.636, -11.437, 13.622], [-2.636, -2.287, 13.622], [-7.39, -2.287, 13.622], [-2.636, -6.862, 13.622], [2.118, -6.862, 13.622], [-0.586, 0.0, 13.593], [-5.341, 0.0, 13.593], [-0.586, -4.575, 13.593], [-5.341, -4.575, 13.593], [-0.586, -9.15, 13.593], [-5.341, -9.15, 13.593], [-5.272, -9.15, 10.04], [-0.517, -9.15, 10.04], [-0.517, 0.0, 10.04], [-5.272, 0.0, 10.04], [-0.517, -4.575, 10.04], [-5.272, -4.575, 10.04], [-3.222, -11.437, 10.068], [1.532, -11.437, 10.068], [-7.977, -2.287, 10.068], [-3.222, -2.287, 10.068], [1.532, -6.862, 10.068], [-3.222, -6.862, 10.068], [-3.153, -6.862, 7.048], [1.601, -6.862, 7.048], [-3.153, -11.437, 7.048], [1.601, -11.437, 7.048], [-7.908, -2.287, 7.048], [-3.153, -2.287, 7.048], [-1.104, -9.15, 7.0], [-5.858, -9.15, 7.0], [-5.858, 0.0, 7.0], [-1.104, 0.0, 7.0], [-5.858, -4.575, 7.0], [-1.104, -4.575, 7.0]]}, "structure_after_dft": {"cell_A": [[-9.509, 0.0, 0.0], [4.754, -13.725, 0.0], [0.0, 0.0, 30.131]], "symbols": ["W", "S", "S", "W", "S", "S", "W", "S", "S", "W", "S", "S", "W", "S", "S", "W", "S", "S", "W", "S", "S", "W", "S", "S", "W", "S", "S", "W", "S", "S", "W", "S", "S", "W", "S", "S", "W", "S", "S", "W", "S", "S", "W", "S", "S", "Bi", "Bi", "Bi", "Bi", "Bi", "Bi", "Bi", "Bi", "Bi", "Bi", "Bi", "Bi", "Bi", "Bi", "Bi", "Bi", "Bi", "Bi", "Bi", "Bi", "Bi", "Bi", "Bi", "Bi", "Bi", "Bi", "Bi", "Bi", "Bi", "Bi", "Bi", "Bi", "Bi", "Bi", "Bi", "Bi", "Bi", "Bi", "Bi", "Bi", "Bi", "Bi", "Bi", "Bi", "Bi", "Bi", "Bi", "Bi"], "positions_A": [[-8.795, -24.318, 21.613], [-8.797, -22.485, 23.17], [-8.79, -22.489, 20.043], [-10.379, -21.574, 21.602], [-10.379, -19.749, 23.172], [-10.378, -19.742, 20.039], [-11.963, -18.832, 21.613], [-11.965, -16.999, 23.173], [-11.961, -17.006, 20.051], [-13.548, -16.083, 21.606], [-13.552, -14.254, 23.172], [-13.545, -14.249, 20.045], [-5.625, -24.314, 21.624], [-5.623, -22.48, 23.176], [-5.627, -22.488, 20.046], [-7.209, -21.569, 21.612], [-7.211, -19.741, 23.179], [-7.205, -19.734, 20.058], [-8.796, -18.828, 21.614], [-8.793, -16.995, 23.173], [-8.797, -17.001, 20.049], [-10.38, -16.084, 21.611], [-10.377, -14.255, 23.175], [-10.382, -14.254, 20.044], [-11.963, -13.339, 21.616], [-11.967, -11.508, 23.183], [-11.957, -11.508, 20.068], [-2.455, -24.319, 21.605], [-2.454, -22.489, 23.165], [-2.457, -22.49, 20.035], [-4.04, -21.572, 21.606], [-4.039, -19.745, 23.176], [-4.046, -19.738, 20.053], [-5.624, -18.822, 21.62], [-5.625, -16.99, 23.173], [-5.624, -16.998, 20.04], [-7.21, -16.08, 21.605], [-7.209, -14.252, 23.168], [-7.21, -14.248, 20.038], [-8.796, -13.338, 21.61], [-8.79, -11.509, 23.176], [-8.805, -11.507, 20.056], [-5.624, -13.336, 21.606], [-5.627, -11.508, 23.17], [-5.621, -11.507, 20.037], [-4.982, 0.007, 16.393], [-0.246, -0.0, 16.384], [-4.982, -4.573, 16.392], [-0.226, -4.577, 16.393], [-5.004, -9.151, 16.383], [-0.229, -9.152, 16.392], [-2.968, -2.285, 16.743], [-7.731, -2.272, 16.738], [-2.98, -6.879, 16.736], [1.789, -6.865, 16.746], [-2.987, -11.434, 16.724], [1.797, -11.436, 16.741], [2.118, -11.437, 13.714], [-2.636, -11.437, 13.714], [-2.636, -2.287, 13.714], [-7.39, -2.287, 13.714], [-2.636, -6.862, 13.714], [2.118, -6.862, 13.714], [-0.586, 0.0, 13.36], [-5.341, 0.0, 13.36], [-0.586, -4.575, 13.36], [-5.341, -4.575, 13.36], [-0.586, -9.15, 13.36], [-5.341, -9.15, 13.36], [-5.272, -9.15, 9.843], [-0.517, -9.15, 9.843], [-0.517, 0.0, 9.843], [-5.272, 0.0, 9.843], [-0.517, -4.575, 9.843], [-5.272, -4.575, 9.843], [-3.222, -11.437, 10.226], [1.532, -11.437, 10.226], [-7.977, -2.287, 10.226], [-3.222, -2.287, 10.226], [1.532, -6.862, 10.226], [-3.222, -6.862, 10.226], [-3.153, -6.862, 7.214], [1.601, -6.862, 7.214], [-3.153, -11.437, 7.214], [1.601, -11.437, 7.214], [-7.908, -2.287, 7.214], [-3.153, -2.287, 7.214], [-1.104, -9.15, 6.809], [-5.858, -9.15, 6.809], [-5.858, 0.0, 6.809], [-1.104, 0.0, 6.809], [-5.858, -4.575, 6.809], [-1.104, -4.575, 6.809]]}}], "notes_on_the_results": {"notes": ["in the first cell, the slab no longer has its crystal's structure, since two of its planes that were built 0.21 Å apart are now nearly level (0.03 Å apart)", "in the second cell, the slab no longer has its crystal's structure, since two of its planes that were built 0.21 Å apart have changed places, and lie 0.38 Å apart"]}, "run_times": ["starting structure from the learned potential PET-MAD, 2 runs (81 to 93 atoms): 32 to 37 s each on 16 vCPUs (Intel Xeon).", "r²SCAN+rVV10 relaxation in our DFT code, 2 runs (81 to 93 atoms): 1,069 to 2,306 s each on 16 vCPUs (AMD EPYC, Intel Xeon).", "r²SCAN+rVV10 single point in our DFT code, 2 runs (81 to 93 atoms): 74 to 91 s each on 60 vCPUs (AMD EPYC).", "r²SCAN+rVV10 single points on the whole and its two parts in our DFT code (81 atoms): 122 s on 16 vCPUs (AMD EPYC).", "r²SCAN+rVV10 single points on the whole and its two parts in our DFT code (93 atoms): 243 s on 16 vCPUs (AMD EPYC)."]}